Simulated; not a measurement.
{"reaction": "Mg(acac)2(C2H4) → Mg(acac)2 + C2H4", "what": "Loss of C2H4 from bis(acetylacetonato)(ethylene)magnesium as a neutral molecule, in the gas", "ligands": {"acac": "acetylacetonato", "C2H4": "ethylene"}, "about": "Each species is calculated as one uncharged molecule in vacuum, in its lowest form found, whatever its form in a real solid, liquid or vapour. Molecules are chosen to fill series, and some have never been made.", "series": ["Loss of L from Mg(acac)2L as a neutral molecule, in the gas"], "method": {"program": "The DFT code, in Gaussian basis sets, with all electrons and scalar relativity (X2C).", "structures": "Shapes, conformers and spins were searched with the learned potential OrbMol-v2. The lowest few of each spin were then relaxed in PBE0-D3(BJ), which also gave the harmonic vibrations. That used x2c-TZVPPall on C and H, and the energies' basis on other atoms.", "energies": "Single points on those structures, each with a search for lower electronic states, in x2c-TZVPPall (quadruple zeta from K on) with added diffuse functions, and with no counterpoise correction. Open shells are unrestricted, and so is a singlet where that lowers it. Each species has the spin that is lowest in ωB97M-V, which is the main method. ωB97M(2) is a double hybrid.", "CCSD(T)": "On restricted Hartree–Fock orbitals, in x2c-TZVPPall, plus MP2's change on going to x2c-QZVPPall with added diffuse functions. Hf to Hg instead have cc-pwCVTZ-PP and cc-pwCVQZ-PP, with core potentials. The valence is correlated, with any shells just under it, and the rest is frozen. It isn't extrapolated to a complete basis.", "thermal_terms": "An ideal gas at 1 bar, of rigid rotors with PBE0-D3(BJ)'s unscaled harmonic vibrations. The entropy of modes under about 100 cm⁻¹ is damped by Grimme's formula. Only one conformer counts, so entropies and free energies of floppy molecules are rough. All the methods share these terms, and the spin–orbit shift.", "charges_and_bond_orders": "Intrinsic charges and spin populations come from the DFT code's own form of intrinsic atomic orbitals, and bond orders are Wiberg–Mayer indices in similar orbitals.", "spin_orbit_coupling": "Only degenerate radicals' first-order lowering is counted, from their PBE0 orbitals, or for a free atom from the DFT code's built-in PBE atom."}, "check_against_measurements": "This reaction counts as unchecked, as the check had too few cases like it. On 25 measured binding enthalpies of neutral ligands (mostly CO on transition metals, and amines and ethers on group 13), ωB97M-V is off by a mean of 13 kJ/mol (12%), and misses the marks that were set beforehand.", "check_of_the_search": "Of 139 random reactions that were searched again, with 2.5 times the effort and other random starts, 0 of 263 species and 2 of 32 saddles came out over 4 kJ/mol lower. The largest fall in a barrier was 41 kJ/mol (13%). The reaction enthalpies moved by a mean of 0.1 kJ/mol (0.04%). That leaves out 1 whose repeat hadn't ended.", "products_less_reactants": {"enthalpy_at_298_K_kJ_per_mol": {"ωB97M-V": 13.4, "PBE0-D3(BJ)": 12.9, "r²SCAN-D4": 13.0, "ωB97M(2)": 12.0, "CCSD(T)": 13.1}, "agreement": "The 5 values agree on its sign. They span 1 kJ/mol, or 10% of ωB97M-V's.", "its_parts_kJ_per_mol": {"ωB97M-V electronic energy": 18.5, "spin–orbit shift": 0.0, "PBE0-D3(BJ) zero-point energy": -2.9, "heating to 298 K": -2.2}, "PBE0-D3(BJ)_entropy_at_298_K_J_per_mol_K": 118, "ωB97M-V_Gibbs_energy_at_1_bar_kJ_per_mol": {"298 K": -22, "500 K": -49, "700 K": -76}, "D3(BJ)_dispersion's_part_of_PBE0's_value_kJ_per_mol": 16.3}, "the_broken_bond_in_PBE0-D3(BJ)": {"ligand": "C2H4", "binds": "not bonded to the centre", "distances_Å": {"Mg–C": [3.422, 3.423]}, "sum_of_those_bonds'_orders": 0.0, "ligand's_intrinsic_charge_e": 0.0, "ligand's_Bader_charge_e": 0.01, "electronic_energy_to_part_the_unrelaxed_fragments_kJ_per_mol": 20, "their_relaxation_afterwards_kJ_per_mol": {"the rest": -2, "the ligand": 0}}, "ceilings_on_the_rate": {"method": "A rough ceiling, as no path was searched: the equilibrium constant, times the rate at which the two products would rejoin if every collision of hard spheres 5 Å across did so, and at most kT/h. A barrier to rejoining, a change of spin or the need to line up makes the real rate lower, perhaps by powers of ten. It's the forward rate alone, in the high-pressure limit, so a small molecule at a reactor's pressure can be far slower, and a surface far faster. The rates aren't checked against measurements, and an error of 10 kJ/mol changes one 8-fold at 300 °C. The methods share their entropies, whose error can be tenfold too, and isn't in the spread.", "200 °C": "In every method it's at the cap that kT/h sets, 10^13.0 per s, so the energies don't limit it.", "300 °C": "In every method it's at the cap that kT/h sets, 10^13.1 per s, so the energies don't limit it.", "400 °C": "In every method it's at the cap that kT/h sets, 10^13.1 per s, so the energies don't limit it."}, "species": [{"species": "Mg(acac)2(C2H4)", "name": "bis(acetylacetonato)(ethylene)magnesium", "formula": "C12H18MgO4", "spin": "singlet", "starts_relaxed": {"by the learned potential": 56, "by DFT, until clearly higher": 2}, "in_PBE0-D3(BJ)": {"bonds_to_the_centre": [{"ligand": "acac", "count": 2, "binds": "by 2 of its 2 possible donor atoms", "distances_Å": {"Mg–O": [1.95, 1.951]}, "sum_of_those_bonds'_orders": 0.32, "ligand's_intrinsic_charge_e": -0.83}, {"ligand": "C2H4", "count": 1, "binds": "not bonded to the centre", "distances_Å": {"Mg–C": [3.422, 3.423]}, "sum_of_those_bonds'_orders": 0.0, "ligand's_intrinsic_charge_e": 0.0}], "angles_degrees": {"O–Mg–O": [92, 94, 114, 122]}, "centre's_charge_e": {"intrinsic": 1.66, "Bader": 1.77}, "dipole_moment_D": 0.16, "highest_filled_level_eV": -6.57, "orbital_gap_eV": 5.35, "zero_point_energy_kJ_per_mol": 731.5, "entropy_at_298_K_J_per_mol_K": 648, "strongest_harmonic_infrared_bands_[cm⁻¹,km/mol]": [[542, 146], [1453, 419], [1520, 607], [1573, 863], [1653, 1133]], "atoms_Å": "Mg 0.000 0.000 0.000; C 2.665 -2.555 2.095; C 1.378 -1.908 1.679; O 1.464 -1.033 0.773; C 0.185 -2.301 2.305; C -1.078 -1.777 2.011; C -2.273 -2.289 2.757; O -1.311 -0.882 1.144; H 3.355 -1.783 2.440; H 3.123 -3.024 1.221; H 2.530 -3.299 2.877; H 0.246 -3.063 3.068; H -2.993 -2.693 2.042; H -2.762 -1.453 3.262; H -2.019 -3.055 3.487; C -0.230 0.625 -4.174; C -0.067 0.923 -2.714; O -0.088 -0.078 -1.941; C 0.091 2.255 -2.307; C 0.259 2.681 -0.983; C 0.424 4.146 -0.708; O 0.283 1.923 0.029; H -0.193 1.518 -4.795; H -1.184 0.115 -4.326; H 0.554 -0.069 -4.485; H 0.093 3.013 -3.077; H 1.366 4.304 -0.179; H 0.408 4.751 -1.612; H -0.375 4.472 -0.038; C -3.174 0.705 -1.068; C -3.000 1.640 -0.148; H -3.287 0.955 -2.117; H -3.198 -0.345 -0.804; H -2.964 2.692 -0.408; H -2.877 1.384 0.897"}}, {"species": "Mg(acac)2", "name": "bis(acetylacetonato)magnesium", "formula": "C10H14MgO4", "spin": "singlet", "starts_relaxed": {"by the learned potential": 32, "by DFT, until clearly higher": 1}, "in_PBE0-D3(BJ)": {"bonds_to_the_centre": [{"ligand": "acac", "count": 2, "binds": "by 2 of its 2 possible donor atoms", "distances_Å": {"Mg–O": [1.942, 1.942]}, "sum_of_those_bonds'_orders": 0.32, "ligand's_intrinsic_charge_e": -0.83}], "angles_degrees": {"O–Mg–O": [93, 118]}, "centre's_charge_e": {"intrinsic": 1.66, "Bader": 1.77}, "dipole_moment_D": 0.0, "highest_filled_level_eV": -6.64, "orbital_gap_eV": 5.39, "zero_point_energy_kJ_per_mol": 594.4, "entropy_at_298_K_J_per_mol_K": 547, "strongest_harmonic_infrared_bands_[cm⁻¹,km/mol]": [[547, 156], [1452, 447], [1520, 630], [1573, 917], [1651, 1184]], "atoms_Å": "Mg 0.000 0.000 0.000; C -1.917 2.433 2.884; C -1.479 1.197 2.156; O -0.734 1.383 1.150; C -1.909 -0.053 2.619; C -1.576 -1.283 2.035; C -2.111 -2.546 2.641; O -0.843 -1.427 1.013; H -2.450 3.083 2.188; H -1.032 2.980 3.217; H -2.553 2.216 3.739; H -2.544 -0.071 3.492; H -1.272 -3.189 2.917; H -2.732 -2.364 3.515; H -2.689 -3.083 1.887; C 4.027 -0.095 -1.298; C 2.530 -0.033 -1.365; O 1.925 -0.063 -0.254; C 1.909 0.052 -2.618; C 0.524 0.116 -2.825; C 0.000 0.206 -4.227; O -0.348 0.107 -1.908; H 4.389 0.743 -0.698; H 4.321 -1.009 -0.778; H 4.495 -0.068 -2.280; H 2.545 0.069 -3.491; H -0.595 1.116 -4.325; H 0.792 0.207 -4.973; H -0.672 -0.635 -4.408"}}, {"species": "C2H4", "name": "ethylene", "formula": "C2H4", "smiles": "C=C", "spin": "singlet"}], "notes_on_the_results": {"remarks": ["In the lowest form found, C2H4 is only loosely held, over 1.3 times the sum of the covalent radii from the centre."]}, "run_times": ["search over shapes, conformers and spins, with the learned potential OrbMol-v2, 3 runs (6 to 35 atoms): 14 to 653 s each on 4 vCPUs (AMD EPYC).", "PBE0-D3(BJ) relaxations and vibrations, in the DFT code, 2 runs (29 to 35 atoms): 224 to 578 s each on 16 vCPUs (AMD EPYC, Intel Xeon).", "single points in four functionals, with PBE0's charges and bond orders, in the DFT code, 2 runs (29 to 35 atoms): 150 to 249 s each on 16 vCPUs (AMD EPYC).", "PBE0-D3(BJ) relaxations and vibrations, in the DFT code (6 atoms): 10 s on 4 vCPUs (AMD EPYC).", "single points in four functionals, with PBE0's charges and bond orders, in the DFT code (6 atoms): 17 s on 4 vCPUs (AMD EPYC).", "CCSD(T) in a triple-zeta basis, and MP2 in a quadruple-zeta one, in the DFT code, 2 runs (29 to 35 atoms): 49 to 85 s each on one H200.", "CCSD(T) in a triple-zeta basis, and MP2 in a quadruple-zeta one, in the DFT code (6 atoms): 5 s on 4 vCPUs (AMD EPYC).", "PBE0-D3(BJ) single points of the two unrelaxed fragments, in the DFT code (29 atoms): 38 s on 8 vCPUs (AMD EPYC)."]}